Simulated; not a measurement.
{"formula": "PbCuF5", "space_group": "C2/c", "property": "magnetic ground state among collinear orders", "method": {"name": "r²SCAN", "program": "dft", "known_error": "On insulators without a U in our tests, it told rightly whether a magnet has a net moment or is an antiferromagnet in 124 of 135, missed measured ordered moments by 0.4 μB on average, and gave an order to 9 of 22 that really have none. Its competing phases and elements may have used any of our builds. Put on one zero, their energies agreed within 0.13 meV per atom in nine of ten, but about one magnetic run in fifty ended in another state."}, "notes": ["The moments are spins alone, and a site's is that within a sphere whose radius is about 0.4 of its atom's shortest bond.", "A label such as F2 counts that element's sites, in the structure's order.", "The values with spin–orbit coupling rest on a further run, with no atom moved and the spins started along c. All the others leave it out."], "caution": "Some of these results are doubtful; see the notes after them.", "values": {"magnetic_order": "antiferromagnetic", "kind_of_order_is_decided_in_this_method": true, "net_moment_μB_per_formula_unit": 0.0, "site_moments_μB": {"Cu": [1.09, -1.09], "F2": [0.1, -0.1], "F3": [0.1, -0.1]}, "with_spin_orbit": {"sizes_of_spin_moments_μB": {"Cu": 1.08}}, "without_it_on_the_same_k_points": {"sizes_of_spin_moments_μB": {"Cu": 1.09}}, "list_of_orders": [{"order": "spins opposed in none of the Cu–Cu pairs at 3.92 Å and all at 5.64 Å", "energy_meV_per_magnetic_atom": -10.9}, {"order": "spins opposed in none of the Cu–Cu pairs at 3.92 Å and half at 5.64 Å", "energy_meV_per_magnetic_atom": -1.4}, {"order": "parallel spins", "energy_meV_per_magnetic_atom": 0}, {"order": "the ground state's order (spins opposed in all of the Cu–Cu pairs at 3.92 Å and half at 5.64 Å)", "energy_meV_per_magnetic_atom": 2.2}]}, "structure": {"cell": {"a": 9.191, "b": 6.723, "c": 7.667, "beta": 114.71}, "sites": [["Pb", "4e", 0, 0.4545, 0.25], ["Cu", "4a", 0, 0, 0], ["F", "4e", 0, 0.0577, 0.25], ["F", "8f", 0.0145, 0.2797, 0.9697], ["F", "8f", 0.2231, 0.0218, 0.614]], "relaxed_in": "r²SCAN", "starting_structure": "a calculated one from the Alexandria database"}, "ground_state": {"method": "r²SCAN", "program": "dft", "energy_above_hull_meV_per_atom": 55}, "notes_on_the_results": {"notes": ["By their coarse meshes of k-points, the list's energies can be several meV off.", "Spins are opposed in all of the Cu–Cu pairs at 3.83 Å. The spins form alternating (001) layers, 3.5 Å apart. The pairs that F bridges at over 140° are Cu–F–Cu at 3.83 Å (157°), all opposed.", "This is the lowest state found from ten collinear starts. The list's distances and energies, per Cu, are from rougher runs with fewer k-points, on the structure relaxed from parallel spins. With the two compared states relaxed and with the full k-points, this state lies 30 meV per Cu below parallel spins. The order that is lowest in the list ends 15.4 meV per Cu above this one. The list leaves out further states, from +6.4 up.", "This order ends lower than in the list, after a relaxation that strains the crystal by up to 2.4% and shifts atoms by up to 0.05 Å.", "Without a U, the gap in r²SCAN of a compound with moments on an open d shell can be several times too narrow."]}}